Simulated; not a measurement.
{"formula": "IrF3", "space_group": "R-3c", "property": "lattice thermal conductivity", "of": {"temperature_K": 600}, "method": {"name": "the phonons' Boltzmann equation with three-phonon, four-phonon and isotope scattering, and wave-like tunnelling between branches, on forces from r²SCAN", "program": "The DFT code, phono3py 4.13 and FourPhonon 1.3, with our own scripts for the force constants", "known_error": "In our test of r²SCAN near 300 K on 7 crystals with such strongly damped phonons, it was typically a factor of 1.4 from the measured value, and mostly too low."}, "notes": ["The conductivity is a mean over directions, for the perfect lattice as it is at 0 K, whether or not that survives to this temperature.", "The force constants were fitted to the forces in 108 randomly displaced supercells, with Born charges found by perturbation theory with r²SCAN.", "The strongest bonds set the cubic forces' share, which says little of a loosely held atom.", "The carriers' medians are weighted by the heat that each mode carries, and that of the free path needn't be the product of the other two. These medians follow whichever modes still carry the heat, so more scattering can raise them.", "Branches are counted from the lowest at each wavevector.", "The phonons' mesh has 1,089 wavevectors, and a listed mode's share of the heat is that of all its equivalent wavevectors together. The modes nearest Γ also stand for the longer waves that the mesh misses, so their shares, and those of the lowest frequencies, depend on the mesh. The four-phonon rates are sampled at random, so the lifetime and share of a mode that is scattered mostly that way can be far off.", "Tunnelling between branches is in the conductivity, and is left out of the shares of the heat and of the medians.", "The grains' walls are taken to scatter every phonon. The values by axis within one grain have the bulk crystal's tunnelling.", "Wavevectors q are in the reciprocal axes of the conventional cell.", "The values leave out spin–orbit coupling.", "The remaining notes are on the crystal's structure and ground state.", "In our tests on compounds of Rh, Ir, Pd, Pt or Au with oxygen or a halogen, the gap in r²SCAN was typically 30 to 50% narrower than HSE06's, which may itself be too wide."], "caution": "Some of these results are doubtful; see the notes after them.", "structure": {"cell": {"a": 4.94, "c": 13.723}, "sites": [["Ir", "6b", 0, 0, 0], ["F", "18e", 0.3301, 0, 0.25]], "relaxed_in": "r²SCAN", "starting_structure": "a measured one from the Crystallography Open Database"}, "values": {"conductivity_W_per_m_K": 11, "conductivity_by_axis_W_per_m_K": {"a": 9.8, "b": 9.8, "c": 14}, "isotopically_pure_conductivity_W_per_m_K": 11, "conductivity_in_100_nm_grains_W_per_m_K": 8.5, "conductivity_by_axis_within_one_100_nm_grain_W_per_m_K": {"a": 7.4, "b": 7.4, "c": 11}, "frequency_below_which_heat_is_carried_in_100_nm_grains_cm-1": {"50%": 77, "90%": 148}, "percent_of_heat_by_the_lowest_three_branches_in_100_nm_grains": 81, "lattice_thermal_diffusivity_mm2_per_s": 3.5, "isochoric_heat_capacity_MJ_per_m3_K": 3.22, "heat_carriers": {"median_free_path_nm": 27, "median_speed_km_per_s": 3.1, "median_lifetime_ps": 8.0, "percent_of_heat_capacity_that_carries_half_the_heat": 2.9}, "frequency_below_which_heat_is_carried_cm-1": {"50%": 71, "90%": 134}, "percent_of_heat_by_frequency_cm-1": {"0 to 20": 7, "20 to 40": 13, "40 to 60": 19, "60 to 80": 22, "80 to 100": 14, "100 to 120": 10, "120 to 140": 6, "140 to 160": 3, "160 to 180": 1, "over 180": 5}, "percent_of_heat_by_branch": {"1": 28, "2": 32, "3": 26, "4": 3, "5": 3, "6": 3, "7 to 24": 6}, "modes_that_carry_the_most_heat": [{"branch": 3, "at": "q = (1/11, 0, 0)", "equivalent_wavevectors": 6, "frequency_cm-1": 26, "speed_km_per_s": 4.3, "lifetime_ps": 35, "percent_of_heat": 2.3}, {"branch": 1, "at": "q = (1/11, 0, 0)", "equivalent_wavevectors": 6, "frequency_cm-1": 14, "speed_km_per_s": 2.6, "lifetime_ps": 93, "percent_of_heat": 2.3}, {"branch": 2, "at": "q = (1/11, 0, 0)", "equivalent_wavevectors": 6, "frequency_cm-1": 16, "speed_km_per_s": 3.0, "lifetime_ps": 66, "percent_of_heat": 2.1}, {"branch": 2, "at": "q = (1/11, 1/11, 1/3)", "equivalent_wavevectors": 12, "frequency_cm-1": 30, "speed_km_per_s": 3.1, "lifetime_ps": 26, "percent_of_heat": 1.4}, {"branch": 3, "at": "q = (1/11, 1/11, 1/3)", "equivalent_wavevectors": 12, "frequency_cm-1": 62, "speed_km_per_s": 4.7, "lifetime_ps": 11, "percent_of_heat": 1.4}, {"branch": 3, "at": "q = (0, 1/11, 1/3)", "equivalent_wavevectors": 6, "frequency_cm-1": 48, "speed_km_per_s": 4.7, "lifetime_ps": 13, "percent_of_heat": 1.1}, {"branch": 2, "at": "q = (2/11, 1/11, 0)", "equivalent_wavevectors": 12, "frequency_cm-1": 54, "speed_km_per_s": 4.0, "lifetime_ps": 13, "percent_of_heat": 1.0}, {"branch": 2, "at": "q = (0, 1/11, 1/3)", "equivalent_wavevectors": 6, "frequency_cm-1": 18, "speed_km_per_s": 2.2, "lifetime_ps": 56, "percent_of_heat": 1.0}], "heat_capacity_weighted_anharmonic_linewidth_percent_of_frequency": 4.8, "cubic_forces_at_classical_thermal_displacements_percent_of_harmonic": 23, "four_phonon_percent_of_heat_carrying_phonons_scattering": 26, "tunnelling_percent_of_conductivity": 5}, "ground_state": {"method": "r²SCAN", "program": "dft", "energy_above_hull_meV_per_atom": 0, "magnetic_order": "none"}, "notes_on_the_results": {"notes": ["The conductivity would be 40% higher without four-phonon scattering, and 1% lower in the relaxation-time approximation.", "Our own correction for the longest sound waves, which phono3py's mesh samples poorly, gives 6% of the conductivity.", "Tunnelling isn't calculated again for the mean values without four-phonon scattering, with one isotope of each element and in grains, but is held at 0.57 W/(m K).", "By the fitted force constants, the lowest optical mode at Γ is 170 cm⁻¹, with 100% of its kinetic energy on F; and the lowest mode of the waves that double the cell, at q = (0, 1/2, 1), is 78 cm⁻¹, with 84% of its kinetic energy on Ir and 16% on F.", "At 600 K its phonons are strongly damped. Heat then also shifts their frequencies, which is left out, and can change the value by a third or more.", "A separate calculation of its harmonic spectrum, by frozen waves, found no imaginary mode at its own wavevectors."]}, "run_times": {"this_property": ["Drawing of randomly displaced supercells: 2 s on 4 vCPUs (AMD EPYC).", "r²SCAN single point, 90 runs: from 9 s (24 atoms, 18 k-points) to 26 s (40 atoms, 12 k-points) on 4 vCPUs (AMD EPYC), summing to 24 min.", "r²SCAN single point, 22 runs: from 7 s (32 atoms, 24 k-points) to 20 s (40 atoms, 36 k-points) on 16 vCPUs (AMD EPYC), summing to 3.9 min.", "r²SCAN DFPT permittivity and Born charges with their ground state (8 atoms, 196 k-points, further k-points of its own for the field's response): 10 s on 16 vCPUs (AMD EPYC).", "phono3py and FourPhonon, phonon Boltzmann transport with three-phonon scattering and randomly sampled four-phonon processes, after a fit of force constants to given forces (8 atoms, 1,089 three-phonon q-points): 2.9 min on 16 vCPUs (AMD EPYC).", "Together these used 3.5 vCPU-hours."]}}